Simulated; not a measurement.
{"formula": "SrMg2(AsO4)2", "space_group": "P-1", "property": "spin–orbit splittings at the band edges", "method": {"name": "r²SCAN with spin–orbit coupling", "program": "dft", "known_error": "In our tests on 11 semiconductors with no atom heavier than tellurium, r²SCAN's split-off energies were typically 5% under the measured ones (in Carrier and Wei, arXiv:cond-mat/0403409), while its gaps are usually too narrow, and its spin splittings have had only one test against measurement (Sakano et al., arXiv:1205.3005)."}, "notes": ["The bands, and so the gap, were made self-consistent with spin–orbit coupling, with no atom moved.", "The crystal has an inversion, which with time reversal keeps every level twofold, so no band's spins are split.", "Coordinates of k are in the reciprocal axes of the conventional cell.", "The remaining notes are on the crystal's structure and ground state.", "The gap in r²SCAN is typically 20 to 30% too narrow, by our tests."], "structure": {"cell": {"a": 5.64, "b": 7.094, "c": 9.41, "alpha": 111.51, "beta": 100.95, "gamma": 98.58}, "sites": [["Sr", "2i", 0.2487, 0.2, 0.447], ["Mg", "2i", 0.1358, 0.8567, 0.0582], ["Mg", "2i", 0.4812, 0.3876, 0.1606], ["As", "2i", 0.103, 0.5779, 0.2579], ["As", "2i", 0.3455, 0.0238, 0.8019], ["O", "2i", 0.105, 0.9461, 0.8685], ["O", "2i", 0.1218, 0.399, 0.0833], ["O", "2i", 0.1562, 0.8178, 0.2614], ["O", "2i", 0.1706, 0.475, 0.7004], ["O", "2i", 0.2385, 0.9913, 0.6152], ["O", "2i", 0.3472, 0.5448, 0.3758], ["O", "2i", 0.4383, 0.1215, 0.1931], ["O", "2i", 0.4782, 0.7379, 0.0623]], "relaxed_in": "r²SCAN", "starting_structure": "a guess, made by putting other elements into another crystal's structure, and relaxing or resizing it with learned potentials"}, "values": {"r²SCAN_gap_without_the_coupling_eV": 4.46, "r²SCAN_gap_with_the_coupling_eV": 4.46, "valence_top_at": "near k = (0.17, 0, −0.5)", "conduction_bottom_at": "Γ", "valence_spin_splitting_meV": 0, "valence_spin_splitting_coefficient_α_eV_Å": 0, "conduction_spin_splitting_meV": 0, "conduction_spin_splitting_coefficient_α_eV_Å": 0}, "ground_state": {"method": "r²SCAN", "program": "dft", "energy_above_hull_meV_per_atom": 0, "magnetic_order": "none"}, "notes_on_the_results": {"notes": ["Without the coupling, neither edge is a threefold level that lies clear of the other bands, so no split-off energy is given."]}, "run_times": {"this_property": ["r²SCAN+SOC single point with band energies (26 atoms, 36 k-points, with a search for the band edges over many further k-points): 30 s on 16 vCPUs (AMD EPYC)."]}}